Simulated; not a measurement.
{"property": "hyperfine couplings of a paramagnetic defect, as ESR and ENDOR would see them", "host": "wurtzite GaN", "formula": "GaN", "defect": "Mn on a site of Ga next to Zn on a site of Ga", "symbol": "Mn_Ga–Zn_Ga", "charge": -1, "spin_S": "2", "method": "Every coupling is calculated by DFT, and not measured, in the plane-wave PAW program VASP 6.6.1 (a patched build), with the tensors as in Szász, Hornos, Marsman and Gali (Phys. Rev. B 88, 075202). Each is under its method's name: the screened hybrid HSE06; DD-PBE0, an unscreened hybrid with a share of 1/ε∞ = 0.184 of exact exchange (with ε∞ from r²SCAN in our DFT code); the meta-GGA r²SCAN; or the GGA PBEsol. With less exact exchange a trapped carrier tends to spread further. The cell has 156 sites, on r²SCAN's lattice from our DFT code, with the Γ point alone, a cutoff of 405 eV and the PAW files Ga_d_GW, Mn_pv, N and Zn_GW. The starting structure and the spin came from an earlier search over sites, shapes and spins, in r²SCAN and HSE06 in our DFT code. HSE06 relaxed it at that spin, aiming at forces under 0.05 eV/Å. Each method was then made self-consistent at that one structure and spin, from HSE06's orbitals. To show the one k-point's error, which is probably smaller in the hybrids, PBEsol was also run on a 2×2×2 Monkhorst–Pack mesh. The contact term includes VASP's perturbative term for the core's polarisation at Mn and N, which VASP finds with a GGA's potential in every method. It leaves out the frozen core's polarisation at Ga and Zn. No zero-field splitting is given, since this method can't give one for spins on heavier atoms or on separate anions. The calculation is scalar-relativistic, with no spin–orbit coupling, and so has no g shift and no orbital term. It has no vibrations either. Nuclear spins, moments and abundances are from EasySpin's table, after Stone (IAEA INDC(NDS)-0658 and 0650). For Zn the quadrupole moment is from Stone's later table (INDC(NDS)-0833).", "lab_check": "For transition-metal guests' own nuclei, the method missed its check against 28 measured couplings: HSE06's median error in a coupling's size was 39%, with 8 within 30%. DD-PBE0's was 39%, r²SCAN's 51% and PBEsol's 48%. Even the 16 d³ and d⁵ ions of V to Fe, which have little orbital moment, were all too small in size in HSE06, by 30 to 57%. The 5 d⁷ and d⁸ ions of Co, Ni and Cu, whose orbital term is left out, were all too large, by 15 to 216%. For nuclei other than transition-metal guests' own, the method passed its check against 73 measured couplings of 45 centres: HSE06's median error in a coupling's size was 7%, with 65 within 30%. DD-PBE0's was 7%, r²SCAN's 10% and PBEsol's 19%. HSE06's median error in 16 measured quadrupole couplings' sizes was 8%, and 58 of 71 centres had the point group of their source's model. Signs weren't checked, and many of the measured values were read from abstracts or from others' tables. Another 8 measured centres have no finished calculation.", "known_error": "In tests in HSE06 on a few centres, the largest coupling of the atom with the most spin changed by up to 7% in a cell twice as large (5 centres, in SiC, AlN, Si₃N₄ and HfO₂), by up to 3% with a higher cutoff and finer grids (9 centres), and by under 1% when relaxed further (10). In the first two of those tests, weaker couplings changed by up to 11% and 6%. All of those were at the Γ point. For five more centres in smaller cells of InGaZnO₄, In₂O₃ and ZnO, three of them at a mean-value point, the higher cutoff and finer grids changed none by over 4%. In narrower gaps the spin reaches further, and the errors are larger: for Se⁺ in Si, in PBEsol, 512 sites on a mesh changed the nearest Si's coupling by about 20%, and a weaker one by over a factor of two. Each PAW file was tested on a few small radicals or free ions, against all-electron X2C in PySCF in the same functional, with the coupling's operator by our own code. Each isotope below has VASP's error in a for the worst test with s-like spin, and for the worst with pure p or d spin, whose a comes from polarisation alone, where there was such a test. Those errors are percentages of the all-electron HSE06 value, and a positive one lies on the side away from zero. With p or d spin, much of r²SCAN's and PBEsol's difference from HSE06 in a is this error in the core's treatment, so b and the atoms' spins compare the functionals more fairly. The field gradients weren't tested in that way. Quadrupole couplings of B, Zn, Ga, Ge and In may be somewhat off. Searching 61 defects again, with three times the random moves, found a lower state at 7 of their 183 stable charges (4%).", "definitions": "Couplings are for H = S·A·I, with the state's whole spin S, and include the sign of the isotope's magnetic moment. The isotropic part a is the contact term. The axial part b is half of the dipolar principal value of largest size, so an axial tensor has a + 2b along its axis and a − b across it. At g = 2, 28.0 MHz splits a line by 1 mT. Vzz is the electric field gradient's principal value of largest size, and η is |Vxx − Vyy|/|Vzz|. In the methods other than HSE06, b and Vzz are from the principal values whose axes lie nearest to HSE06's. An atom's spin is the net spin, in electrons, of all the space that is nearer to it than to any other atom, so a vacancy's is shared among its neighbours. The parts by angular momentum are those within its PAW sphere, which misses much of a diffuse orbital and can take in some of a neighbour's. Places are in Å from the defect's middle. They and the axes are in the Cartesian frame of the primitive cell below. A small v is a vacancy.", "notes": ["Spin lies in the d shell of Mn. Except in high-spin d⁵ and octahedral d³, the missing orbital term can change its couplings by up to a factor of three, or even their sign."], "structure_in_HSE06": {"in_words": "One Zn lies on a 4-fold site of Ga, with 4 N at 2.02 to 2.09 Å. One Mn lies on a 4-fold site of Ga, with 4 N at 1.89 to 2.01 Å. Those two atoms are 3.11 Å apart.", "atoms_as_element_x_y_z_spin": ["Zn -0.78 -0.45 1.27 0.00", "Mn 0.78 0.45 -1.27 3.84", "N 0.94 0.54 0.61 -0.08", "N -0.84 -0.48 -1.99 0.06", "N 2.42 -0.50 -1.92 0.03", "N 0.78 2.35 -1.92 0.03", "N -0.78 -2.36 0.61 0.00", "N -2.43 0.50 0.61 0.00", "N -0.78 -0.45 3.30 -0.01"]}, "spin_on_all_atoms_by_element": {"HSE06": {"Ga": 0.1, "Mn": 3.84, "N": 0.06, "Zn": 0.0}, "DD-PBE0": {"Ga": 0.11, "Mn": 3.77, "N": 0.12, "Zn": 0.0}, "r²SCAN": {"Ga": 0.12, "Mn": 3.73, "N": 0.15, "Zn": 0.0}, "PBEsol": {"Ga": 0.15, "Mn": 3.55, "N": 0.29, "Zn": 0.0}, "PBEsol on the mesh": {"Ga": 0.16, "Mn": 3.55, "N": 0.29, "Zn": 0.0}}, "isotopes": {"⁵⁵Mn": {"I": "5/2", "γ/2π_MHz/T": 10.529, "Q_barn": 0.33, "natural_abundance_percent": 100.0, "tests_on_radicals": {"with pure d spin": {"all_electron_a_in_HSE06_MHz": -291, "VASP's_error_percent": {"HSE06": -9, "r²SCAN": 13, "PBEsol": 0}}}}, "⁶⁷Zn": {"I": "5/2", "γ/2π_MHz/T": 2.669, "Q_barn": 0.122, "natural_abundance_percent": 4.1, "tests_on_radicals": {"with s-like spin": {"all_electron_a_in_HSE06_MHz": 577, "VASP's_error_percent": {"HSE06": -2, "r²SCAN": -1, "PBEsol": 0}}, "VASP's_error_in_b_in_HSE06_percent": 3}}, "⁶⁹Ga": {"I": "3/2", "γ/2π_MHz/T": 10.248, "Q_barn": 0.171, "natural_abundance_percent": 60.108, "tests_on_radicals": {"with s-like spin": {"all_electron_a_in_HSE06_MHz": 1783, "VASP's_error_percent": {"HSE06": -1, "r²SCAN": -3, "PBEsol": 0}}, "with pure p spin": {"all_electron_a_in_HSE06_MHz": -310, "VASP's_error_percent": {"HSE06": 22, "r²SCAN": 31, "PBEsol": 5}}, "VASP's_error_in_b_in_HSE06_percent": -2}}, "¹⁴N": {"I": "1", "γ/2π_MHz/T": 3.078, "Q_barn": 0.02044, "natural_abundance_percent": 99.632, "tests_on_radicals": {"with s-like spin": {"all_electron_a_in_HSE06_MHz": 127, "VASP's_error_percent": {"HSE06": 2, "r²SCAN": 13, "PBEsol": 5}}, "with pure p spin": {"all_electron_a_in_HSE06_MHz": 26.2, "VASP's_error_percent": {"HSE06": 6, "r²SCAN": 67, "PBEsol": 22}}, "VASP's_error_in_b_in_HSE06_percent": 3}}}, "about_the_shells": "No symmetry was imposed on the runs. The approximate point group has those of the crystal's operations that keep the nearby atoms within 0.07 Å (0.2 Å in a flexible network, if its bonds match), and the main spins and their couplings within 15%, in HSE06 or on a mesh if one was run. Spins and tensors are averaged over it, since the supercell and its k-point often have less symmetry than the defect. Where they split like nuclei by more than that, the group found is too low. A shell is the nuclei of one element that lie about as far from the defect's middle and whose principal values match within about 5% of the largest, by symmetry or by chance. Its values are their mean, and its place, neighbours and axis are those of one of them. Only the defect's own atoms, those with the most spin and the most strongly coupled are given, and none that lies nearly as close to the defect's image in the next cell. The values are for one frozen structure, whose spin can be gathered on fewer atoms than ESR finds. A real centre that hops or tunnels between like distortions shows their average, and one on another of the host's sites may differ.", "approximate_point_group": "Cs", "shells": [{"nucleus": "⁵⁵Mn", "count": 1, "role": "the defect's own and the one with the most spin in HSE06", "place_Å": "0.78 0.45 -1.27", "neighbours": "4 N at 1.89 to 2.01 Å", "spin_on_each_atom": {"HSE06": 3.837, "DD-PBE0": 3.772, "r²SCAN": 3.726, "PBEsol": 3.554, "PBEsol on the mesh": 3.551}, "spin_in_its_sphere_in_HSE06": {"s": 0.024, "p": 0.053, "d": 3.667}, "isotropic_a_MHz": {"HSE06": -103, "DD-PBE0": -100.0, "r²SCAN": -74.7, "PBEsol": -86.1, "PBEsol on the mesh": -85.8}, "core's_part_of_a_in_HSE06_MHz": -237, "axial_b_MHz": {"HSE06": -21.7, "DD-PBE0": -21.0, "r²SCAN": -19.9, "PBEsol": -18.1, "PBEsol on the mesh": -18.0}, "principal_values_in_HSE06_MHz": [-146, -96.2, -66.7], "axis_of_b_in_HSE06": "0.24 0.14 0.96", "quadrupole_coupling_eQVzz/h_MHz": {"HSE06": 47.6, "DD-PBE0": 43.2, "r²SCAN": 38.4, "PBEsol": 25.9, "PBEsol on the mesh": 25.4}, "η_in_HSE06": 0.99}, {"nucleus": "⁶⁷Zn", "count": 1, "role": "the defect's own", "place_Å": "-0.78 -0.45 1.27", "from_the_nearest_atom_with_the_most_spin_Å": 3.11, "neighbours": "4 N at 2.02 to 2.09 Å", "spin_on_each_atom": {"HSE06": 0.0, "DD-PBE0": 0.001, "r²SCAN": 0.0, "PBEsol": 0.002, "PBEsol on the mesh": 0.002}, "spin_in_its_sphere_in_HSE06": {"s": 0.002, "d": -0.003}, "isotropic_a_MHz": {"HSE06": 2.48, "DD-PBE0": 2.45, "r²SCAN": 2.9, "PBEsol": 2.45, "PBEsol on the mesh": 2.58}, "axial_b_MHz": {"HSE06": -0.13, "DD-PBE0": -0.12, "r²SCAN": -0.12, "PBEsol": -0.1, "PBEsol on the mesh": -0.1}, "principal_values_in_HSE06_MHz": [2.7, 2.52, 2.23], "axis_of_b_in_HSE06": "0.76 0.44 0.48", "quadrupole_coupling_eQVzz/h_MHz": {"HSE06": 7.83, "DD-PBE0": 7.93, "r²SCAN": 8.13, "PBEsol": 8.47, "PBEsol on the mesh": 8.48}, "η_in_HSE06": 0.5}, {"nucleus": "⁶⁹Ga", "count": 2, "place_Å": "2.43 -0.45 1.29", "from_the_nearest_atom_with_the_most_spin_Å": 3.17, "neighbours": "4 N at 1.91 to 1.96 Å", "spin_on_each_atom": {"HSE06": 0.013, "DD-PBE0": 0.014, "r²SCAN": 0.015, "PBEsol": 0.018, "PBEsol on the mesh": 0.018}, "spin_in_its_sphere_in_HSE06": {"s": 0.005, "p": 0.01}, "isotropic_a_MHz": {"HSE06": 25.3, "DD-PBE0": 26.3, "r²SCAN": 30.5, "PBEsol": 31.9, "PBEsol on the mesh": 32.7}, "axial_b_MHz": {"HSE06": 1.55, "DD-PBE0": 1.62, "r²SCAN": 1.69, "PBEsol": 1.87, "PBEsol on the mesh": 1.85}, "principal_values_in_HSE06_MHz": [28.3, 24.0, 23.4], "axis_of_b_in_HSE06": "0.75 -0.54 0.37", "quadrupole_coupling_eQVzz/h_MHz": {"HSE06": -7.85, "DD-PBE0": -7.79, "r²SCAN": -7.73, "PBEsol": -7.38, "PBEsol on the mesh": -7.34}, "η_in_HSE06": 0.43}, {"nucleus": "⁶⁹Ga", "count": 2, "place_Å": "3.99 0.45 -1.29", "from_the_nearest_atom_with_the_most_spin_Å": 3.21, "neighbours": "4 N at 1.93 to 1.95 Å", "spin_on_each_atom": {"HSE06": 0.009, "DD-PBE0": 0.01, "r²SCAN": 0.01, "PBEsol": 0.013, "PBEsol on the mesh": 0.013}, "spin_in_its_sphere_in_HSE06": {"s": 0.003, "p": 0.004, "d": 0.002}, "isotropic_a_MHz": {"HSE06": 14.0, "DD-PBE0": 14.9, "r²SCAN": 17.0, "PBEsol": 18.9, "PBEsol on the mesh": 19.1}, "axial_b_MHz": {"HSE06": 0.82, "DD-PBE0": 0.84, "r²SCAN": 0.83, "PBEsol": 0.89, "PBEsol on the mesh": 0.88}, "principal_values_in_HSE06_MHz": [15.6, 13.6, 12.7], "axis_of_b_in_HSE06": "0.89 0.40 0.22", "quadrupole_coupling_eQVzz/h_MHz": {"HSE06": -4.54, "DD-PBE0": -4.41, "r²SCAN": -4.31, "PBEsol": -3.9, "PBEsol on the mesh": -3.95}, "η_in_HSE06": 0.17}, {"nucleus": "⁶⁹Ga", "count": 2, "place_Å": "2.40 -2.31 -1.30", "from_the_nearest_atom_with_the_most_spin_Å": 3.2, "neighbours": "4 N at 1.92 to 1.95 Å", "spin_on_each_atom": {"HSE06": 0.011, "DD-PBE0": 0.012, "r²SCAN": 0.013, "PBEsol": 0.015, "PBEsol on the mesh": 0.016}, "spin_in_its_sphere_in_HSE06": {"s": 0.003, "p": 0.004, "d": 0.003}, "isotropic_a_MHz": {"HSE06": 12.4, "DD-PBE0": 13.2, "r²SCAN": 15.1, "PBEsol": 16.9, "PBEsol on the mesh": 18.3}, "axial_b_MHz": {"HSE06": 0.87, "DD-PBE0": 0.89, "r²SCAN": 0.91, "PBEsol": 0.98, "PBEsol on the mesh": 0.96}, "principal_values_in_HSE06_MHz": [14.1, 12.0, 11.0], "axis_of_b_in_HSE06": "-0.07 0.95 -0.31", "quadrupole_coupling_eQVzz/h_MHz": {"HSE06": -4.39, "DD-PBE0": -4.28, "r²SCAN": -4.2, "PBEsol": -3.86, "PBEsol on the mesh": -3.88}, "η_in_HSE06": 0.39}, {"nucleus": "⁶⁹Ga", "count": 2, "place_Å": "-0.79 -2.30 -1.31", "from_the_nearest_atom_with_the_most_spin_Å": 3.16, "neighbours": "4 N at 1.92 to 1.96 Å", "spin_on_each_atom": {"HSE06": 0.007, "DD-PBE0": 0.008, "r²SCAN": 0.008, "PBEsol": 0.011, "PBEsol on the mesh": 0.011}, "spin_in_its_sphere_in_HSE06": {"s": 0.002, "p": 0.003, "d": 0.002}, "isotropic_a_MHz": {"HSE06": 10.1, "DD-PBE0": 10.8, "r²SCAN": 12.3, "PBEsol": 13.7, "PBEsol on the mesh": 14.9}, "axial_b_MHz": {"HSE06": 0.73, "DD-PBE0": 0.75, "r²SCAN": 0.73, "PBEsol": 0.83, "PBEsol on the mesh": 0.82}, "principal_values_in_HSE06_MHz": [11.5, 9.77, 8.91], "axis_of_b_in_HSE06": "0.28 0.92 -0.28", "quadrupole_coupling_eQVzz/h_MHz": {"HSE06": -10.7, "DD-PBE0": -10.6, "r²SCAN": -10.4, "PBEsol": -10.3, "PBEsol on the mesh": -10.3}, "η_in_HSE06": 0.15}, {"nucleus": "⁶⁹Ga", "count": 2, "place_Å": "2.39 -0.46 -3.87", "from_the_nearest_atom_with_the_most_spin_Å": 3.2, "neighbours": "4 N at 1.95 Å", "spin_on_each_atom": {"HSE06": 0.003, "DD-PBE0": 0.004, "r²SCAN": 0.005, "PBEsol": 0.006, "PBEsol on the mesh": 0.007}, "spin_in_its_sphere_in_HSE06": {"s": 0.002, "p": 0.002}, "isotropic_a_MHz": {"HSE06": 8.83, "DD-PBE0": 9.47, "r²SCAN": 11.2, "PBEsol": 12.4, "PBEsol on the mesh": 13.2}, "axial_b_MHz": {"HSE06": 0.68, "DD-PBE0": 0.69, "r²SCAN": 0.66, "PBEsol": 0.75, "PBEsol on the mesh": 0.74}, "principal_values_in_HSE06_MHz": [10.2, 8.27, 8.04], "axis_of_b_in_HSE06": "-0.44 0.23 0.87", "quadrupole_coupling_eQVzz/h_MHz": {"HSE06": -1.93, "DD-PBE0": -2.0, "r²SCAN": -2.09, "PBEsol": -2.26, "PBEsol on the mesh": -2.31}, "η_in_HSE06": 0.86}, {"nucleus": "¹⁴N", "count": 1, "place_Å": "0.94 0.54 0.61", "from_the_nearest_atom_with_the_most_spin_Å": 1.89, "neighbours": "1 Mn at 1.89 Å, 2 Ga at 1.91 Å and 1 Zn at 2.09 Å", "spin_on_each_atom": {"HSE06": -0.08, "DD-PBE0": -0.055, "r²SCAN": -0.041, "PBEsol": 0.015, "PBEsol on the mesh": 0.014}, "spin_in_its_sphere_in_HSE06": {"s": -0.004, "p": -0.079}, "isotropic_a_MHz": {"HSE06": -1.55, "DD-PBE0": -0.96, "r²SCAN": -0.18, "PBEsol": 0.31, "PBEsol on the mesh": 0.39}, "core's_part_of_a_in_HSE06_MHz": 1.39, "axial_b_MHz": {"HSE06": -2.11, "DD-PBE0": -1.91, "r²SCAN": -1.84, "PBEsol": -1.39, "PBEsol on the mesh": -1.38}, "principal_values_in_HSE06_MHz": [-5.77, 0.95, 0.16], "axis_of_b_in_HSE06": "-0.38 -0.22 0.90", "quadrupole_coupling_eQVzz/h_MHz": {"HSE06": 1.13, "DD-PBE0": 1.03, "r²SCAN": 0.97, "PBEsol": 0.78, "PBEsol on the mesh": 0.76}, "η_in_HSE06": 0.96}], "agreement_between_methods": {"about": "Each is against HSE06. The overlap is 1 − Σ|s − s′|/Σ(|s| + |s′|) over all atoms, and is 1 where their spins are the same. The counts and the mean are over the shells above that have a principal value of 5 MHz or more in HSE06, and the mean is of the changes' sizes, in the principal value whose axis lies nearest to that of HSE06's largest.", "DD-PBE0": {"overlap_of_the_atoms'_spins": 0.98, "shells_with_the_same_sign_of_a": "7 of 7", "same_strongest_shell": true, "mean_change_in_the_largest_principal_value_percent": 7}, "r²SCAN": {"overlap_of_the_atoms'_spins": 0.97, "shells_with_the_same_sign_of_a": "7 of 7", "same_strongest_shell": true, "mean_change_in_the_largest_principal_value_percent": 22}, "PBEsol": {"overlap_of_the_atoms'_spins": 0.93, "shells_with_the_same_sign_of_a": "6 of 7", "same_strongest_shell": true, "mean_change_in_the_largest_principal_value_percent": 34}}, "host_crystal": {"space_group": "P6_3mc", "primitive_cell_Å": ["3.1839 0.0000 0.0000", "-1.5920 2.7574 0.0000", "0.0000 0.0000 5.1846"], "supercell_matrix": [[3, -1, 1], [-2, -3, 2], [1, -2, -2]], "nearest_image_Å": 12.6}, "run_times": ["a rough start in PBEsol or PBEsol+U, an HSE06 relaxation, and the couplings in HSE06 and then in the three other methods, and in PBEsol on a mesh, in VASP (156 atoms): 7,138 s on 32 vCPUs (AMD EPYC)."]}